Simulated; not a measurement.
{"formula": "Ba2Ag2NiO2Se2", "space_group": "I4/mmm", "property": "orbital make-up of the electronic states", "method": {"name": "r²SCAN, with Löwdin's projections of the states", "program": "our DFT code", "known_error": "In our tests on 61 crystals, our DFT code and VASP agreed within 0.05 eV on a centre and 1 point on a share nine times in ten, but another choice of orbitals often changes a share by 10 to 60% of itself, and typically moves a centre by 0.1 eV, or by 0.3 for an early metal's d and 0.7 for a metal's p."}, "notes": ["Our DFT code projects the states on free atoms' orbitals, made orthogonal by Löwdin's method, and our own script averages over energy, so counts and shares are approximate.", "A shell's centre is the mean energy of the middle 80% of its filled states, over all its element's atoms, and its marks are the means around their 10% and 90% points. Its count includes its share of the bonds, so a formally empty shell has one too.", "What a shell has below the lowest energy that is counted, as in the 2s bands of N, O and F, is left out, so its count can be short.", "Energies are from the valence-band top, and states are counted down to −12 eV, or −17 for Ba 5p. A shell may have gaps between its marks, so its centre is a mean and needn't be a level. Weight in a distant band can pull a mark far out, and the centre too.", "The shares of the highest filled and the lowest empty state are means over any states that are degenerate with them. Those within 0.3 eV can differ, since a flatter band nearby can outweigh that state.", "The rest of the states lies in shells that aren't named, such as most elements' outer s, or in no orbital, as between the atoms. Most metals' empty p shells aren't projected on, so their neighbours' counts and shares take in part of that weight.", "The empty d shell of Ba is projected on for the shares, and not for the counts.", "The d shell of Ba is wide enough to take in part of the neighbours' states, so its weight in the filled states can be too high.", "These states are calculated without spin–orbit coupling, which would split Ba 5p and Se 4p.", "The remaining notes are on the crystal's structure and ground state.", "r²SCAN can choose the wrong magnetic order, or give one to a crystal that really has none."], "caution": "The crystal's structure or ground state is in some doubt; see the notes after the results.", "values": {"filled_shells": {"Ag 4d": {"electrons_per_atom": 9.9, "centre_eV": -3.8, "lower_mark_eV": -4.8, "upper_mark_eV": -2.0}, "Ba 5p": {"electrons_per_atom": 5.9, "centre_eV": -11.64, "lower_mark_eV": -12.5, "upper_mark_eV": -10.7}, "Ni 3d": {"electrons_per_atom": 8.3, "centre_eV": -2.47, "lower_mark_eV": -4.3, "upper_mark_eV": -0.7}, "O 2p": {"electrons_per_atom": 5.3, "centre_eV": -2.23, "lower_mark_eV": -4.3, "upper_mark_eV": -0.7}, "Se 4p": {"electrons_per_atom": 5.1, "centre_eV": -2.42, "lower_mark_eV": -4.8, "upper_mark_eV": -0.6}}, "shares_within_0.3_eV_of_the_valence_band_top_percent": {"Se 4p": 68, "Ag 4d": 18, "O 2p": 7, "Ba 5d": 3, "Ni 3d": 1, "the rest": 3}, "shares_within_0.3_eV_of_the_conduction_band_bottom_percent": {"Ni 3d": 74, "Se 4p": 9, "Ba 5d": 3, "Ag 4d": 1, "O 2p": 1, "the rest": 12}, "shares_of_the_highest_filled_state_percent": {"Se 4p": 72, "Ag 4d": 17, "O 2p": 8, "Ba 5d": 1, "the rest": 2}, "shares_of_the_lowest_empty_state_percent": {"Ni 3d": 68, "Se 4p": 4, "Ba 5d": 2, "the rest": 26}}, "structure": {"cell": {"a": 4.219, "c": 20.015}, "sites": [["Ag", "4d", 0, 0.5, 0.25], ["Ba", "4e", 0, 0, 0.4143], ["Ni", "2a", 0, 0, 0], ["O", "4c", 0, 0.5, 0], ["Se", "4e", 0, 0, 0.161]], "relaxed_in": "r²SCAN", "starting_structure": "a calculated one from the Open Quantum Materials Database"}, "ground_state": {"method": "r²SCAN", "program": "our DFT code", "energy_above_hull_meV_per_atom": 62, "magnetic_order": "antiferromagnetic"}, "notes_on_the_results": {"notes": ["The highest energy at which Ba 5p holds most of the states is −11.11 eV, and the next band begins 5.45 eV above that.", "The remaining notes are on the crystal's structure and ground state.", "Without a U, the gap in r²SCAN of a compound with moments on an open d shell can be several times too narrow."]}, "run_times": {"this_property": ["Our DFT code, r²SCAN single point with density of states, 2 runs (18 atoms, 5×5×5 k-mesh, 10×10×10 k-mesh for the density of states, spin-polarised): 71 to 92 s each on 16 vCPUs (AMD EPYC).", "Of these, the runs added for the analysis of the shells used 19 vCPU-minutes.", "Of these, the runs added for the analysis of the band edges used 25 vCPU-minutes."]}}